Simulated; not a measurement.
{"formula": "RbSc5Te8", "space_group": "C2/m", "property": "Seebeck coefficient against doping and temperature", "of": {"carriers": "holes"}, "method": {"name": "Boltzmann equation at a constant relaxation time, on r²SCAN's bands with spin–orbit coupling and without rVV10", "program": "The DFT code and BoltzTraP2 26.3.1", "known_error": "In our tests on 18 doped crystals with gaps under 1 eV in r²SCAN, it missed 76 measured coefficients by 24 μV/K in the median, and nine in ten by under 100. Our checks add no k-points between the lines that a note describes, so a value can occasionally be off by several times what they show, above all where many bands cross near an edge, as in a supercell."}, "notes": ["The undoped values hang on the gap, and the coefficient above all on the assumption that electrons and holes have the same relaxation time. At 300 K they hold only for a perfect crystal, since a real one's defects can outnumber so few carriers.", "Each mass is that of one parabolic band with as many holes and the same conductivity or Seebeck coefficient. Those are of the holes alone, and count the undoped crystal's own among them.", "The values without an axis are for grains of all orientations side by side. In so low a symmetry the axes are the conductivity's principal ones, which are found anew at each doping and temperature.", "While one sign of carrier conducts, the coefficient depends on how the relaxation time changes with energy, and not on its length. The second set of values has scattering in proportion to the density of states, which in doped crystals missed measurements by more, nearly always falling short, and sometimes had the wrong sign.", "Doping only moves the Fermi level in the static crystal's bands, which is crude at 10²¹ per cm³. Phonon drag and polarons are left out, and whether the crystal can be so doped or so heated isn't calculated.", "The remaining notes are on the crystal's structure and ground state.", "Without spin–orbit coupling, a narrow gap in r²SCAN+rVV10 of a compound of Sb, Te, Hg or Tl can be too wide as well as too narrow.", "With spin–orbit coupling a gap in r²SCAN+rVV10 is usually too narrow, so it needn't be nearer the real one than the gap without."], "caution": "Some of these results are doubtful; see the notes after them.", "structure": {"cell": {"a": 21.342, "b": 4.149, "c": 10.239, "beta": 104.3}, "sites": [["Rb", "2a", 0, 0, 0], ["Sc", "2d", 0, 0.5, 0.5], ["Sc", "4i", 0.1557, 0, 0.4766], ["Sc", "4i", 0.2052, 0, 0.845], ["Te", "4i", 0.0749, 0, 0.6659], ["Te", "4i", 0.2623, 0, 0.3415], ["Te", "4i", 0.3361, 0, 0.0015], ["Te", "4i", 0.4156, 0, 0.6865]], "relaxed_in": "r²SCAN+rVV10", "starting_structure": "a calculated one from the Materials Project"}, "values": {"net_doping_per_cm3": [1e+18, 1e+19, 1e+20, 1e+21], "seebeck_coefficient_microvolt_per_K": {"300 K": [357, 179, 82, 17], "600 K": [212, 281, 143, 32], "900 K": [108, 178, 183, 48]}, "seebeck_coefficient_with_scattering_by_density_of_states_microvolt_per_K": {"300 K": [287, 108, 19, 7], "600 K": [294, 195, 58, 9], "900 K": [207, 197, 99, 14]}, "seebeck_coefficient_by_axis_microvolt_per_K": {"best conducting": {"300 K": [353, 173, 71, 24], "600 K": [181, 267, 134, 46], "900 K": [55, 138, 179, 66]}, "second": {"300 K": [364, 189, 92, 4], "600 K": [263, 298, 148, 11], "900 K": [174, 222, 182, 21]}, "third": {"300 K": [357, 182, 95, 17], "600 K": [215, 296, 161, 28], "900 K": [166, 222, 202, 40]}}, "conductivity_over_relaxation_time_1e18_per_ohm_m_s": {"300 K": [0.09, 0.83, 6.0, 32], "600 K": [0.2, 0.7, 5.5, 31], "900 K": [1.0, 1.2, 5.0, 29]}, "conductivity_over_relaxation_time_by_axis_1e18_per_ohm_m_s": {"best conducting": {"300 K": [0.15, 1.4, 9.0, 49], "600 K": [0.33, 1.1, 8.1, 48], "900 K": [1.6, 1.9, 7.3, 46]}, "second": {"300 K": [0.085, 0.81, 7.0, 31], "600 K": [0.21, 0.74, 6.4, 29], "900 K": [1.0, 1.3, 5.7, 27]}, "third": {"300 K": [0.03, 0.28, 2.2, 17], "600 K": [0.074, 0.25, 2.1, 15], "900 K": [0.37, 0.46, 2.0, 14]}}, "undoped_seebeck_coefficient_microvolt_per_K": {"300 K": 252, "600 K": 135, "900 K": 98}, "undoped_seebeck_coefficient_with_scattering_by_density_of_states_microvolt_per_K": {"300 K": 601, "600 K": 302, "900 K": 208}, "undoped_seebeck_coefficient_by_axis_microvolt_per_K": {"best conducting": {"300 K": 281, "600 K": 97, "900 K": 44}, "second": {"300 K": 246, "600 K": 198, "900 K": 166}, "third": {"300 K": 137, "600 K": 134, "900 K": 158}}, "undoped_conductivity_over_relaxation_time_1e18_per_ohm_m_s": {"300 K": 0.0019, "600 K": 0.18, "900 K": 1.0}, "undoped_conductivity_over_relaxation_time_by_axis_1e18_per_ohm_m_s": {"best conducting": {"300 K": 0.0032, "600 K": 0.3, "900 K": 1.6}, "second": {"300 K": 0.0019, "600 K": 0.18, "900 K": 0.99}, "third": {"300 K": 0.00072, "600 K": 0.065, "900 K": 0.37}}, "undoped_carriers_of_each_sign_per_cm3": {"300 K": 1.5e+16, "600 K": 1.8e+18, "900 K": 1.3e+19}, "fermi_level_below_the_valence_band_top_eV": {"300 K": [-0.04, 0.03, 0.16, 0.46], "600 K": [-0.11, -0.03, 0.13, 0.45], "900 K": [-0.09, -0.07, 0.09, 0.44]}, "conductivity_mass_in_electron_masses": {"300 K": [0.31, 0.34, 0.47, 0.87], "600 K": [0.41, 0.42, 0.51, 0.91], "900 K": [0.51, 0.52, 0.57, 0.97]}, "seebeck_mass_in_electron_masses": {"300 K": [0.35, 0.37, 0.62, 0.55], "600 K": [0.48, 0.5, 0.62, 0.54], "900 K": [0.57, 0.58, 0.63, 0.54]}, "highest_power_factor_over_relaxation_time_1e10_W_per_m_K2_s": {"300 K": 4.1, "600 K": 12, "900 K": 18}, "doping_at_that_power_factor_per_cm3": {"300 K": 1e+20, "600 K": 1e+20, "900 K": 2e+20}, "seebeck_coefficient_at_that_power_factor_microvolt_per_K": {"300 K": 77, "600 K": 126, "900 K": 147}, "with_a_coefficient_of_at_least_100_microvolt_per_K": {"highest_power_factor_over_relaxation_time_1e10_W_per_m_K2_s": {"300 K": 3.6}, "doping_at_that_power_factor_per_cm3": {"300 K": 5e+19}, "seebeck_coefficient_at_that_power_factor_microvolt_per_K": {"300 K": 101}}, "gap_of_these_bands_eV": 0.36}, "ground_state": {"method": "r²SCAN+rVV10", "program": "dft", "energy_above_hull_meV_per_atom": 0, "magnetic_order": "none"}, "notes_on_the_results": {"notes": ["The undoped crystal's own electrons and holes change the coefficient by 10 μV/K or more up to 10¹⁹ per cm³ at 600 K and up to 10¹⁹ at 900 K, and the second set's often at heavier doping and lower temperature too. Those values hang on the gap, and on giving electrons and holes the same relaxation time. r²SCAN usually makes a gap too narrow. HSE06 gives these bands a gap of 0.71 eV.", "The bands have a gap of 0.36 eV, against a gap of 0.60 eV without spin–orbit coupling.", "Within 0.3 eV of their top, the valence bands have maxima at Γ (one valley) and at Γ (one valley, 0.13 eV lower).", "The sums count the calculated bands' states within 1.2 eV of the band edges, with BoltzTraP2's limit on the Fermi function's argument (fd._FD_XMAX) set to 60. For the second set, our script finds the mean squared velocity at each energy in bins of 0.005 meV, on up to eight randomly shifted k-meshes.", "BoltzTraP2 interpolated the bands from 599 k-points that symmetry leaves distinct, and misses further points near the edges by about 1 meV. The crystal's lattice planes lie up to 10.3 Å apart, so each k-point near a band edge was put on a line of 12 across the zone, at right angles to those planes. As a check, the sums were repeated with lines of half as many, and with a Fourier series that is smoother from one line to the next, each time with other random shifts. That changes the given tables of Seebeck coefficients and conductivities by 3% or less, with a coefficient's size taken as at least 86 μV/K and at most 500.", "The highest power factor is sought among the dopings of 10¹⁷ to 10²¹ per cm³ that give the coefficient the carriers' own sign, and leave the Fermi level within 0.5 eV of the gap. At 300 K its coefficient is under 100 μV/K in size, so the carriers' own conduction of heat would leave a poor thermoelectric."]}, "run_times": {"this_property": ["r²SCAN single point (14 atoms, 24 k-points): 12 s on 4 vCPUs (AMD EPYC).", "r²SCAN single point (14 atoms, 108 k-points): 9 s on 16 vCPUs (AMD EPYC).", "r²SCAN single point with band energies, 3 runs (14 atoms, 60 k-points): from 11 s (bands at 22 k-points) to 23 s (bands at 131 k-points) on 16 vCPUs (AMD EPYC), summing to 47 s.", "r²SCAN+SOC single point with band energies, 3 runs (14 atoms, 60 k-points): from 31 s (bands at 35 k-points) to 81 s (bands at 142 k-points) on 16 vCPUs (AMD EPYC), summing to 3.1 min.", "r²SCAN+SOC single point with band energies, 2 runs (14 atoms, 60 k-points): 2.1 min (bands at 169 k-points) and 3.0 min (bands at 168 k-points) on 16 vCPUs (Intel Xeon).", "BoltzTraP2, band interpolation and Boltzmann transport, 3 runs (14 atoms, 12 bands): from 12 s (436 irreducible k-points) to 15 s (599 irreducible k-points) on 4 vCPUs (AMD EPYC), summing to 39 s.", "BoltzTraP2, band interpolation and search for valleys (14 atoms, 12 bands, 268 irreducible k-points): 3 s on 4 vCPUs (AMD EPYC).", "Together these used 2.5 vCPU-hours."]}}